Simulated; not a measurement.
{"formula": "Pb8Ti8O23", "space_group": "Pm", "property": "Bader charges", "method": {"name": "r²SCAN+U (U = 1.4 eV on Ti), with Bader's analysis of the density", "program": "our DFT code", "known_error": "In our tests on over 100 crystals, our DFT code's and VASP's mean charges of an element differed by 0.01 e in the median, and by about 0.3 e at most, in perchlorates, where our DFT code's match a calculation with all the electrons."}, "notes": ["Sites are numbered by element in the order of the structure's list, and are given only where an element's atoms differ by 0.05 e or more.", "A Bader charge is not an oxidation state: in a salt it's usually smaller, and in an alloy it also counts how the atoms share the space.", "Our own script averages the atoms' charges, and gives any maximum of the density on a bond between two like atoms of a non-metal or metalloid to those atoms.", "The values leave out spin–orbit coupling.", "The remaining notes are on the crystal's structure and ground state.", "In our tests on oxides, the gap in r²SCAN with a U missed measured ones by 0.5 eV on average, and was about as often too wide as too narrow."], "caution": "The crystal's structure or ground state is in some doubt; see the notes after the results.", "values": {"mean_charges_e": {"Pb": 1.37, "Ti": 2.25, "O": -1.26}, "charges_of_unlike_sites_e": {"Pb1": 1.2, "Pb2": 1.2, "Pb3": 1.43, "Pb4": 1.43, "Pb5": 1.43, "Pb6": 1.41, "Pb7": 1.41, "Pb8": 1.43, "Ti1": 2.33, "Ti2": 2.33, "Ti3": 2.33, "Ti4": 2.33, "Ti5": 2.33, "Ti6": 2.33, "Ti7": 2.33, "Ti8": 1.64, "O1": -1.28, "O2": -1.29, "O3": -1.29, "O4": -1.28, "O5": -1.28, "O6": -1.28, "O7": -1.28, "O8": -1.19, "O9": -1.28, "O10": -1.23, "O11": -1.28, "O12": -1.19, "O13": -1.28, "O14": -1.19, "O15": -1.28, "O16": -1.19, "O17": -1.28, "O18": -1.19, "O19": -1.28, "O20": -1.23, "O21": -1.3, "O22": -1.19, "O23": -1.31}, "mean_basin_volumes_Å3": {"Pb": 20.1, "Ti": 8.0, "O": 12.8}}, "structure": {"cell": {"a": 11.626, "b": 3.878, "c": 12.365, "beta": 111}, "sites": [["Pb", "1a", 0, 0, 0], ["Pb", "1a", 0.123, 0, 0.7565], ["Pb", "1a", 0.2516, 0, 0.5049], ["Pb", "1a", 0.3752, 0, 0.2537], ["Pb", "1a", 0.4993, 0, 0.0043], ["Pb", "1a", 0.6279, 0, 0.7559], ["Pb", "1a", 0.7531, 0, 0.5075], ["Pb", "1a", 0.8759, 0, 0.2547], ["Ti", "1b", 0.019, 0.5, 0.5158], ["Ti", "1b", 0.1417, 0.5, 0.2647], ["Ti", "1b", 0.2645, 0.5, 0.014], ["Ti", "1b", 0.3921, 0.5, 0.7655], ["Ti", "1b", 0.5194, 0.5, 0.5172], ["Ti", "1b", 0.6429, 0.5, 0.267], ["Ti", "1b", 0.7674, 0.5, 0.0169], ["Ti", "1b", 0.8984, 0.5, 0.7697], ["O", "1a", 0.0528, 0, 0.5413], ["O", "1a", 0.1782, 0, 0.2899], ["O", "1a", 0.301, 0, 0.0388], ["O", "1a", 0.4276, 0, 0.7902], ["O", "1a", 0.556, 0, 0.5416], ["O", "1a", 0.6787, 0, 0.2892], ["O", "1a", 0.8036, 0, 0.0375], ["O", "1b", -0.0094, 0.5, 0.1646], ["O", "1b", 0.1161, 0.5, 0.4149], ["O", "1b", 0.1114, 0.5, 0.912], ["O", "1b", 0.24, 0.5, 0.1636], ["O", "1b", 0.2412, 0.5, 0.6642], ["O", "1b", 0.364, 0.5, 0.915], ["O", "1b", 0.3683, 0.5, 0.4162], ["O", "1b", 0.4918, 0.5, 0.6657], ["O", "1b", 0.4915, 0.5, 0.1663], ["O", "1b", 0.6178, 0.5, 0.4161], ["O", "1b", 0.616, 0.5, 0.9166], ["O", "1b", 0.7414, 0.5, 0.1647], ["O", "1b", 0.7461, 0.5, 0.6681], ["O", "1b", 0.8651, 0.5, 0.9124], ["O", "1b", 0.868, 0.5, 0.4149], ["O", "1b", 0.9894, 0.5, 0.6656]], "relaxed_in": "r²SCAN+U (U = 1.4 eV on Ti)", "starting_structure": "a calculated one from the Alexandria database"}, "ground_state": {"method": "r²SCAN+U", "program": "our DFT code", "energy_above_hull_meV_per_atom": 69, "magnetic_order": "none"}, "notes_on_the_results": {"notes": ["The remaining notes are on the crystal's structure and ground state.", "The ground state's band edges weren't searched for again with spin–orbit coupling, so its gap with that may be too wide."]}, "run_times": {"this_property": ["Our DFT code, r²SCAN+U single point with Bader charges (39 atoms, 80 k-points): 1.9 min on 16 vCPUs (Intel Xeon)."]}}